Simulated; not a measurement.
{"formula": "Na3TiCl6", "space_group": "P2_1/c", "property": "lattice thermal conductivity", "of": {"temperature_K": 300}, "method": {"name": "the phonons' Boltzmann equation with three-phonon, four-phonon and isotope scattering but none by spins, and wave-like tunnelling between branches, on forces from r²SCAN+U", "program": "The DFT code, phono3py 4.13 and FourPhonon 1.3, with our own scripts for the force constants", "known_error": "In our tests near 300 K, some in PBEsol, crystals that were too anharmonic for this method or had imaginary modes came out at 0.3 to 4 times the measured value."}, "notes": ["The crystal is taken as perfectly ordered, and any mixing of its elements on one kind of site, as in a solid solution, would usually lower the conductivity, and greatly if their masses differ widely.", "The forces are those of the ferromagnetic state that was calculated, at 0 K. Heat that the spins carry is left out, and so is their scattering of phonons. That scattering would lower the lattice's part, above all where the spins are disordered. In our test at 300 K, MnF₂, MnO and MnTe, and NiO and Fe₂O₃ with a U, came out at 0.7 to 1.4 times their measured conductivities, but Cr₂O₃ at 3.4 times.", "An element's sites are numbered in the order in which the structure lists them.", "Wavevectors q are in the reciprocal axes of the conventional cell.", "The remaining notes are on the crystal's structure and ground state.", "In our tests on five chlorides and bromides, the gap in r²SCAN with a U was up to 1.5 eV too narrow.", "r²SCAN+U can choose the wrong magnetic order, or give one to a crystal that really has none.", "A U can give moments to a compound with one d electron that really has none, as it does the metal SrVO₃, and VO₂, whose ions really pair."], "caution": "Some of these results are doubtful; see the notes after them.", "values": {"conductivity_W_per_m_K": null}, "structure": {"cell": {"a": 6.637, "b": 7.084, "c": 11.769, "beta": 123.78}, "sites": [["Na", "2a", 0, 0, 0], ["Na", "4e", 0.2099, 0.0857, 0.7445], ["Ti", "2d", 0.5, 0, 0.5], ["Cl", "4e", 0.1343, 0.1775, 0.4356], ["Cl", "4e", 0.2665, 0.7074, 0.4295], ["Cl", "4e", 0.4057, 0.0509, 0.2696]], "relaxed_in": "r²SCAN+U (U = 1.4 eV on Ti)", "starting_structure": "a calculated one from the Materials Project"}, "ground_state": {"method": "r²SCAN+U", "program": "dft", "energy_above_hull_meV_per_atom": 2, "magnetic_order": "ferromagnetic", "kind_of_order_is_decided_in_this_method": false}, "notes_on_the_results": {"notes": ["Those differ slightly, which adds to the error of any difference between the runs, and can by itself fail a check.", "The conductivity isn't settled, since at 300 K the calculated widths of its phonons are on average 13.4% of their frequencies, and we trust this perturbation theory only up to 8%. The fitted force constants give no imaginary phonon.", "The solution itself came to 0.63 W/(m K), as a mean over directions. That and the figures below may be far off, and count as no values. In our tests, crystals that were too anharmonic mostly came out at 0.4 to 0.9 times their measured conductivities, but CuI at 4 times. The force constants were fitted to the forces in 70 randomly displaced supercells, with Born charges found by perturbation theory with PBEsol+U, on the crystal as relaxed in that, with a U of 4 eV on Ti.", "By direction, the solution came to 0.63 W/(m K) along a, 0.65 along b and 0.59 along c, and its principal values are 0.59, 0.65 and 0.66. The lowest lies 10° from c.", "The heat capacity is 1.70 MJ/(m³ K). In displacements as large as classical thermal motion's, the cubic forces are 25% of the harmonic ones. The strongest bonds set that figure, which says little of a loosely held atom. Over all the modes, most of which carry little heat, the phonons' widths are on average 13.4% of their frequencies. Four-phonon collisions make 21% of the scattering of those that carry the heat.", "Half of the heat is carried by phonons below 38 cm⁻¹, and nine tenths below 230, in a spectrum that reaches 347 and whose widest gap runs from 243 to 281. Half is carried by free paths of over 2.4 nm, in modes that hold 0.87% of the heat capacity. Half is carried by phonons that are faster than 1.9 km/s, and half by those that live longer than 1.3 ps. These medians follow whichever modes still carry the heat, so more scattering can raise them.", "By frequency, in steps of 50 cm⁻¹ from zero, the shares of the heat are 60, 12, 7, 7, 5, 2 and 7%. By branch, counted from the lowest at each wavevector, the first 6 carry 22, 17, 19, 2, 3 and 2%, and the other 54 together 36%.", "These are the 8 modes with the largest shares of the heat on this mesh of 315 wavevectors, each with its number of equivalent wavevectors, its frequency, speed and lifetime, and their joint share: branch 3 at q = (1/9, 0, −1/5), ×2, 25 cm⁻¹, 3.9 km/s, 7.0 ps, 4.1%; branch 1 at q = (1/9, 0, −1/5), ×2, 13 cm⁻¹, 2.3 km/s, 15 ps, 3.2%; branch 3 at q = (0, 1/7, 0), ×2, 29 cm⁻¹, 4.2 km/s, 3.4 ps, 2.8%; branch 1 at q = (0, 0, 1/5), ×2, 11 cm⁻¹, 2.0 km/s, 17 ps, 2.7%; branch 3 at q = (0, 0, 1/5), ×2, 28 cm⁻¹, 4.0 km/s, 3.9 ps, 2.5%; branch 3 at q = (1/9, 0, 0), ×2, 26 cm⁻¹, 3.8 km/s, 3.9 ps, 2.3%; branch 3 at q = (1/9, 1/7, −1/5), ×4, 39 cm⁻¹, 3.8 km/s, 1.7 ps, 1.8%; branch 2 at q = (1/9, 0, 0), ×2, 16 cm⁻¹, 2.4 km/s, 7.5 ps, 1.8%. The modes nearest Γ also stand for the longer waves that the mesh misses, so their shares, and those of the lowest frequencies, depend on the mesh. The four-phonon rates are sampled at random, so the lifetime and share of a mode that is scattered mostly that way can be far off.", "It would be 12% higher without four-phonon scattering, the same with one isotope of each element, and the same by relaxation times, which treat every collision as resisting the flow. Tunnelling between modes gives 61% of it, or 0.38 W/(m K), which is left out of the shares of the heat above. Our own correction for the longest sound waves, which phono3py's mesh samples poorly, gives 6% of the conductivity. In grains of 100 nm, whose walls scatter every phonon, it is 0.61 W/(m K), or 97% as much. That includes 0.38 W/(m K) of tunnelling, which was calculated again with the walls' scattering added to the modes' widths. Of the heat in those grains, tunnelling aside, half is carried below 39 cm⁻¹ and nine tenths below 239, and the lowest three branches carry 54%. With tunnelling, the conductivity within such a grain is 0.60 W/(m K) along a, 0.63 along b and 0.57 along c. Tunnelling isn't calculated again for the mean values without four-phonon scattering and with one isotope of each element, but is held at 0.38 W/(m K).", "By the fitted force constants, the lowest optical mode at Γ is 43 cm⁻¹, with 68% of its kinetic energy on Cl (36% on Cl1 and 24% on Cl2), 19% on Na (16% on Na2) and 13% on Ti; and the lowest mode of the waves that double the cell, at q = (0, 0, 1/2), is 28 cm⁻¹, with 66% of its kinetic energy on Cl (26% on Cl1 and 20% on Cl3), 21% on Na (15% on Na2) and 13% on Ti. Under 40 cm⁻¹ the fit can be off by tens of cm⁻¹, and can hide a weak instability. A mode can be low because its atoms are heavy, so these shares needn't show which atom is held most loosely.", "At 300 K its phonons are strongly damped. Heat then also shifts their frequencies, which is left out, and can change the value by a third or more.", "A separate calculation of its harmonic spectrum, by frozen waves, found no imaginary mode at its own wavevectors.", "The remaining notes are on the crystal's structure and ground state.", "The magnetic order is undecided, since the lowest states are too close to rank with confidence.", "The gap depends on the order: in r²SCAN+U and on the same k-points, another state, with opposed spins and no net moment, has a gap that is 0.12 eV wider."]}, "run_times": {"this_property": ["Drawing of randomly displaced supercells: 2 s on 4 vCPUs (Intel Xeon).", "r²SCAN+U single point, 59 runs (spin-polarised): from 98 s (60 atoms, 6 k-points) to 17 min (100 atoms, 12 k-points) on 16 vCPUs (AMD EPYC), summing to 4.3 h.", "r²SCAN+U single point (100 atoms, 3 k-points, spin-polarised): 3.1 min on 32 vCPUs (AMD EPYC).", "r²SCAN+U single point, with its SCF unconverged, 10 runs (spin-polarised): from 8.2 min (60 atoms, 2×2×2 k-mesh) to 60 min (100 atoms, 12 k-points) on 16 vCPUs (AMD EPYC), summing to 3.8 h.", "r²SCAN+U single point, 14 runs (spin-polarised): from 18 min (60 atoms, 2×2×2 k-mesh) to 1.8 h (100 atoms, 12 k-points) on 32 vCPUs, summing to 9.0 h.", "PBEsol+U single point, 4 runs (20 atoms, spin-polarised): from 11 s (12 k-points, light settings) to 26 s (24 k-points) on 4 vCPUs (AMD EPYC), summing to 70 s.", "PBEsol+U single point (20 atoms, 90 k-points, spin-polarised): 18 s on 16 vCPUs (AMD EPYC).", "PBEsol+U search for the lowest filling of the orbitals, 2 runs (20 atoms, 8 k-points, spin-polarised, light settings): 19 s to 2.2 min each on 4 vCPUs (AMD EPYC).", "PBEsol+U relaxation (20 atoms, 24 k-points, spin-polarised, 4 steps): 16 s on 16 vCPUs (AMD EPYC).", "PBEsol+U single point with band energies, 3 runs (20 atoms, 90 k-points, spin-polarised): from 15 s (bands at 19 k-points) to 26 s (bands at 74 k-points) on 16 vCPUs (AMD EPYC), summing to 57 s.", "PBEsol+U DFPT permittivity and Born charges with their ground state (20 atoms, 36 k-points, further k-points of its own for the field's response, spin-polarised): 2.8 min on 16 vCPUs (AMD EPYC).", "phono3py and FourPhonon, phonon Boltzmann transport with three-phonon scattering and randomly sampled four-phonon processes, after a fit of force constants to given forces (20 atoms, 315 three-phonon q-points): 5.4 min on 16 vCPUs (AMD EPYC).", "Together these used 424 vCPU-hours."]}}